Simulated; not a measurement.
{"formula": "K3La2YSe6", "space_group": "C2/m", "property": "refractive index and optical absorption", "method": {"name": "r²SCAN+rVV10 by independent particles, moved to HSE06's gap, without excitons, local fields, phonons or spin–orbit coupling", "program": "dft", "known_error": "In our tests on 54 crystals with direct gaps over 1.2 eV, it missed the refractive index measured below the gap by 3% on average, while Abbe numbers were about a quarter too high, and absorption near the edge was often only half the measured."}, "notes": ["r²SCAN+rVV10 misplaces the f levels of La, so the transitions from or to them are unreliable.", "The onsets share the error of HSE06's gap. In our tests on 150 semiconductors to which it gave 1 to 4 eV, HSE06 missed the measured gap by 0.3 eV on average, and was up to about 1 eV too narrow in ionic ones.", "Coordinates of k are in the reciprocal axes of the conventional cell.", "The remaining notes are on the crystal's structure and ground state.", "The gap in r²SCAN+rVV10 is typically 20 to 30% too narrow, by our tests."], "values": {"refractive_index_at_long_wavelengths": 2.25, "electronic_permittivity": 5.06, "refractive_index_at_589_nm": 2.39, "refractive_index_at_589_nm_by_polarisation": {"perpendicular to the ab plane": 2.28, "along b": 2.45, "along a": 2.45}, "birefringence_at_long_wavelengths": 0.125, "birefringence_at_589_nm": 0.167, "abbe_number": 11, "onset_of_direct_absorption_at_1_per_μm_eV": 3.38, "onset_above_band_gap_eV": 0.46, "onset_of_direct_absorption_at_10_per_μm_eV": 3.52, "direct_absorption_at_589_nm_per_μm": 0, "efficiency_of_an_ideal_solar_cell_0.5_μm_thick_by_direct_absorption_percent": 1.6}, "structure": {"cell": {"a": 7.512, "b": 13.01, "c": 7.953, "beta": 108.38}, "sites": [["K", "2a", 0, 0, 0], ["K", "4g", 0, 0.3315, 0], ["La", "4h", 0, 0.1665, 0.5], ["Y", "2d", 0, 0.5, 0.5], ["Se", "4i", 0.2495, 0, 0.7131], ["Se", "8j", 0.2319, 0.3391, 0.713]], "relaxed_in": "r²SCAN+rVV10", "starting_structure": "a calculated one from the Alexandria database"}, "ground_state": {"method": "r²SCAN+rVV10", "program": "dft", "energy_above_hull_meV_per_atom": 6, "magnetic_order": "none"}, "notes_on_the_results": {"notes": ["Every transition is moved up by 0.47 eV, which makes the least direct gap 3.22 eV, as in HSE06. The band gap in HSE06 is 2.92 eV, and without phonons nothing is absorbed between the two.", "The transition across r²SCAN+rVV10's least direct gap, at the zone-boundary point k = (0.5, 0.5, −0.5), is forbidden or nearly so: its Kane energy 2|p|²/m is under 0.01 eV. The first transition at that point whose mean Kane energy is 1 eV or more lies 0.17 eV higher.", "Some polarisation reaches 1 per μm at 3.37 eV, and at 3.45 eV all of them do, a spread of 0.08 eV. The first polarisation lies at 20° from a and the last nearly perpendicular to the ab plane, 68° apart.", "Up to 10 eV, the mean ε₂, smoothed by 0.1 eV, has peaks of 6.6 at 4.0 eV, 5.5 at 4.7 eV, 8.0 at 6.9 eV and 7.6 at 7.5 eV.", "Sunlight (AM1.5G) offers 2.3 mA/cm² above the band gap of 2.92 eV, of which a film 500 nm thick on a mirror, with no reflection at its front, absorbs 0.7 by direct transitions. With only the radiative loss of a perfect absorber with that gap, a film's efficiency would be 1.6%. With so indirect a gap a real film also absorbs with a phonon's help, as silicon does, and could be far more efficient.", "Spin–orbit coupling, which is left out, narrows the band gap by 0.15 eV, but hardly changes the least direct one."]}, "run_times": {"this_property": ["HSE06 single point with band energies (12 atoms, 3×3×3 k-mesh, bands at 5 k-points): 20 s on 16 vCPUs (Intel Xeon).", "r²SCAN+rVV10 single point with independent-particle optics (12 atoms, 45 k-points, 172 bands, k·p interpolation between the k-points): 2.0 min on 4 vCPUs (AMD EPYC).", "r²SCAN+rVV10 single point with independent-particle optics (12 atoms, 45 k-points, 1 k-point for the optics, 57 empty bands): 36 s on 4 vCPUs (AMD EPYC).", "Together these used 16 vCPU-minutes."]}}